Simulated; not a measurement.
{"formula": "Sc12Ni6Pd", "space_group": "Im-3", "property": "plasma frequency and Fermi velocity", "method": {"name": "r²SCAN", "program": "The DFT code and BoltzTraP2 26.3.1", "known_error": "In our tests on 28 metals, its plasma frequencies missed the measured ones by 13% in the median and were mostly too high, most of all in the magnets Fe and FeSn, at 1.7 and 2.6 times the measured."}, "notes": ["BoltzTraP2 interpolated the bands from 249 irreducible k-points. The sums over the Fermi surface are at 300 K, without spin–orbit coupling. The plasma frequency is Drude's, unscreened. All electrons are taken to have one mean free path λ, which isn't calculated. Correlations that make electrons heavier are left out.", "These are the figures of the magnetic order that is given, and can change much with that order."], "caution": "The crystal's structure or ground state is in some doubt; see the notes after the results.", "values": {"plasma_frequency_eV": 1.42, "rms_fermi_velocity_1e5_m_per_s": 1.33, "resistivity_times_mean_free_path_1e-16_ohm_m2": 36.4, "spin_polarisation_of_current_percent": -28}, "structure": {"cell": {"a": 8.929}, "sites": [["Sc", "24g", 0, 0.1858, 0.2951], ["Ni", "12e", 0.1319, 0, 0.5], ["Pd", "2a", 0, 0, 0]], "relaxed_in": "r²SCAN", "starting_structure": "a calculated one from the Alexandria database"}, "ground_state": {"method": "r²SCAN", "program": "dft", "energy_above_hull_meV_per_atom": 50, "magnetic_order": "ferromagnetic"}, "notes_on_the_results": {"notes": ["The mean plasma frequency is 0.85 eV for the majority spin and 1.13 eV for the minority spin, which add in squares. In these sums the two spins have 0.24 and 0.58 states per eV and atom, with root-mean-square velocities of 1.46 and 1.26 × 10⁵ m/s. With one relaxation time, the current's spin polarisation is 28%, in favour of the minority spin.", "The remaining notes are on the crystal's structure and ground state.", "DFT often gives a metal weak moments that the real one lacks, so this one's may not be real."]}, "run_times": {"this_property": ["r²SCAN single point with band energies, 7 runs (19 atoms, 256 k-points, spin-polarised): from 27 s (bands at 98 k-points) to 5.2 min (bands at 320 k-points) on 16 vCPUs, summing to 15 min.", "BoltzTraP2, band interpolation and Boltzmann transport, 4 runs (19 atoms): from 7 s (26 bands, 18 irreducible k-points) to 9 s (25 bands, 249 irreducible k-points) on 4 vCPUs (AMD EPYC), summing to 30 s.", "Together these used 4.0 vCPU-hours."]}}